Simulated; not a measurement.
{"formula": "Cu2VTe3", "space_group": "C2/m", "property": "Bader charges", "method": {"name": "r²SCAN, with Bader's analysis of the density", "program": "our DFT code", "known_error": "In our tests on over 100 crystals, our DFT code's and VASP's mean charges of an element differed by 0.01 e in the median, and by about 0.3 e at most, in perchlorates, where our DFT code's match a calculation with all the electrons."}, "notes": ["Sites are numbered by element in the order of the structure's list, and are given only where an element's atoms differ by 0.05 e or more.", "A Bader charge is not an oxidation state: in a salt it's usually smaller, and in an alloy it also counts how the atoms share the space.", "Our own script averages the atoms' charges, and gives any maximum of the density on a bond between two like atoms of a non-metal or metalloid to those atoms.", "Electrons between the atoms, as in an electride, count as an atom's unless the density has a maximum there.", "The values leave out spin–orbit coupling.", "The remaining notes are on the crystal's structure and ground state.", "r²SCAN can give a metal moments that are too large, or that the real one lacks, and can choose the wrong order."], "caution": "The crystal's structure or ground state is in some doubt; see the notes after the results.", "structure": {"cell": {"a": 19.845, "b": 3.979, "c": 7.095, "beta": 96.87}, "sites": [["Cu", "4i", 0.0448, 0, 0.1544], ["Cu", "4i", 0.2856, 0, 0.576], ["V", "4i", 0.3495, 0, 0.9426], ["Te", "4i", 0.0868, 0, 0.8342], ["Te", "4i", 0.2485, 0, 0.2102], ["Te", "4i", 0.4157, 0, 0.6361]], "relaxed_in": "r²SCAN", "starting_structure": "a calculated one from the Alexandria database"}, "values": {"mean_charges_e": {"Cu": 0.15, "V": 1.17, "Te": -0.49}, "charges_of_unlike_sites_e": {"Te1": -0.51, "Te2": -0.57, "Te3": -0.38}, "mean_basin_volumes_Å3": {"Cu": 14.7, "V": 11.9, "Te": 32.6}}, "ground_state": {"method": "r²SCAN", "program": "our DFT code", "energy_above_hull_meV_per_atom": 35, "magnetic_order": "ferromagnetic", "kind_of_order_is_decided_in_this_method": false}, "notes_on_the_results": {"notes": ["The remaining notes are on the crystal's structure and ground state.", "The magnetic order is undecided, since the lowest states are too close to rank with confidence."]}, "run_times": {"this_property": ["Our DFT code, r²SCAN single point with Bader charges (12 atoms, 640 k-points, spin-polarised): 78 s on 16 vCPUs (AMD EPYC)."]}}